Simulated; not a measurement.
{"formula": "Ag3MnF7", "space_group": "Cm", "property": "electronic permittivity and Born charges", "method": {"name": "HSE06 perturbation theory, with the ions held, on the structure from r²SCAN+U (U = 1.7 eV on Mn), in its magnetic order", "program": "dft", "known_error": "In our tests of HSE06 on 15 magnetic insulators, beside four in which it gave no value or didn't finish, the electronic permittivity was typically 6% from the measured one, and no crystal's mean error was much over 10%, except in two compounds of Eu, whose values were 20 and 51% too high, but no tested crystal had a moment on a 4d or 5d metal."}, "notes": ["The indices and the reflectance, at normal incidence, hold well below the gap and above the vibrations, and the polarisability is by Clausius and Mossotti's relation. A single permittivity is a mean over directions, and the single index and the reflectance follow from the mean electronic permittivity. The principal indices are listed lowest first, and the birefringence is their spread.", "Tensors have x along a and y in the plane of a and b, and a Born tensor is that of the atom at its site's listed position, with a row for each direction of the field. An element's sites are numbered in the structure's order.", "The structure's stability wasn't tested in HSE06.", "The remaining notes are on the crystal's structure and ground state.", "In our tests on five chlorides and bromides, the gap in r²SCAN with a U was up to 1.5 eV too narrow. We have tested no fluoride, whose gap may be several eV too narrow.", "r²SCAN+U can choose the wrong magnetic order, or give one to a crystal that really has none."], "caution": "Some of these results are doubtful; see the notes after them.", "structure": {"cell": {"a": 8.145, "b": 7.432, "c": 6.076, "beta": 124.07}, "sites": [["Ag", "2a", 0, 0, 0], ["Ag", "4b", 0.0146, 0.2606, 0.5366], ["Mn", "2a", 0.5088, 0, 0.0379], ["F", "2a", 0.3348, 0, 0.1922], ["F", "2a", 0.6451, 0, 0.8061], ["F", "2a", 0.9819, 0, 0.3815], ["F", "4b", 0.1594, 0.3186, 0.2767], ["F", "4b", 0.3575, 0.1841, 0.7971]], "relaxed_in": "r²SCAN+U (U = 1.7 eV on Mn)", "starting_structure": "a calculated one from the Alexandria database"}, "values": {"electronic_permittivity": 4.86, "refractive_index": 2.2, "principal_refractive_indices": [1.657, 1.742, 2.965], "birefringence": 1.308, "reflectance_below_the_gap": 0.141, "electronic_polarisability_Å3_per_formula_unit": 20.5, "electronic_permittivity_tensor": [[2.76, 0, 0.07], [0, 8.79, 0], [0.07, 0, 3.02]], "born_charges_e": [{"site": "Ag1", "mean": 1.34, "tensor": [[1.43, 0, 0.22], [0, 1.36, 0], [0.21, 0, 1.23]]}, {"site": "Ag2", "mean": 1.47, "tensor": [[1.7, -0.04, 0.12], [1.39, 0.9, 0.36], [0.1, 0.27, 1.79]]}, {"site": "Mn", "mean": 3.17, "tensor": [[2.61, 0, 0.02], [0, 3.37, 0], [-0.03, 0, 3.52]]}, {"site": "F1", "mean": -1.67, "tensor": [[-1.56, 0, -0.01], [0, -2.28, 0], [-0.04, 0, -1.18]]}, {"site": "F2", "mean": -2.47, "tensor": [[-1.14, 0, 0.12], [0, -5.07, 0], [0.12, 0, -1.2]]}, {"site": "F3", "mean": 1.21, "tensor": [[-0.63, 0, 0.11], [0, 5.2, 0], [0.16, 0, -0.94]]}, {"site": "F4", "mean": -1.13, "tensor": [[-1.01, 0.24, -0.18], [-0.99, -1.1, 0.56], [-0.13, 0.56, -1.29]]}, {"site": "F5", "mean": -1.12, "tensor": [[-1.04, 0.22, -0.18], [-1.42, -1.1, 0.11], [-0.18, 0.57, -1.22]]}]}, "ground_state": {"method": "r²SCAN+U", "program": "dft", "energy_above_hull_meV_per_atom": 55, "magnetic_order": "antiferromagnetic"}, "notes_on_the_results": {"notes": ["Where the gap without exact exchange is narrow or closed, as it is here, HSE06's electronic permittivity can be far off.", "In HSE06, a Born charge on F is over +5 e in one direction, as in very few of our runs. So the electrons may be near an instability, and these values far off.", "The remaining notes are on the crystal's structure and ground state.", "Another structure of this formula, one from Alexandria in space group Cm too but with its atoms arranged differently, lies 32 meV per atom below the crystal."]}, "run_times": {"this_property": ["HSE06 single point (22 atoms, 36 k-points, spin-polarised): 8.2 min on 16 vCPUs (AMD EPYC).", "HSE06 DFPT permittivity and Born charges with their ground state (22 atoms, 36 k-points, further k-points of its own for the field's response, spin-polarised): 9.1 min on 32 vCPUs (AMD EPYC).", "Together these used 7.0 vCPU-hours."]}}